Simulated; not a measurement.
{"title": "A matched pair for the selective deposition of Al₂O₃: AlMe₂(OiPr), with BuSH as the inhibitor, on W(110) and on SiO₂", "precursor": "AlMe₂(OiPr) [isopropoxodimethylaluminium]", "inhibitor": "BuSH [butanethiol]", "co-reactant": "H₂O [water]", "series": ["Selective deposition: each precursor, after BuSH [butanethiol], on two surfaces. The first is bare W(110), and the second is amorphous SiO₂ with 4.1 OH per nm²", "Selective deposition: AlMe₂(OiPr) [isopropoxodimethylaluminium], after each inhibitor, on two surfaces. The first is bare W(110), and the second is amorphous SiO₂ with 4.1 OH per nm²"], "method": "Plane-wave PAW DFT, on periodic slabs. Learned potentials quenched any glass and proposed the poses and paths, and r²SCAN+rVV10 refined the lowest, so it gives the structures, bond lengths and charges. The other functionals' energies are single points on those structures, with hybrids only where the slab has a gap. A lower pose or path may exist, and only a few sorts of first reaction were searched. On a layer those were up to three sorts at what is left of the surface, and one attack on the inhibitor.", "known_errors": "Such calculations failed our test of whether they predict a measured selectivity. A kinetic rule, which we fixed beforehand, turned their energies into a call of growth on one surface, on the other, or with no selectivity. It was right for 22 of 50 published cases (44%), where always saying “no selectivity” is right for 25. Of the 25 selective cases it got 6 and had 3 backwards, and it called 9 of the other 25 selective. Where all the functionals agreed it was right for 19 of 38. On 24 further cases it got 11, as does that same guess. This tests the slabs, the energies and that rule together, and says nothing of any one energy's accuracy. The simpler comparisons of rates that are given here weren't tested themselves, and neither they nor the methods' agreement should be read as a forecast of whether or where a film grows. Each surface is one small, ideal patch, which is taken to stay as it is. A rate is that of the most reactive site that was found, however scarce, so a face with few such sites can seem as reactive as one with many. Steps, grain boundaries, dirt, later reactions, the precursor's decomposition in the gas and the growth of nuclei are left out, so a ratio of first steps' rates isn't a film's selectivity. This method's transition states missed our check against measurements: r²SCAN+rVV10 put 18 of 19, mostly of small molecules on silicon and metals, lower against the gas than experiments do, and was off by 0.38 eV on average (76% of their mean size, or 3.7 decades in a rate at 250 °C), and rev-vdW-DF2 by 0.30 eV (59%). A second check judged r²SCAN+rVV10's mean errors by pass marks that we fixed beforehand. Its measurements are mostly of small molecules, and its desorptions mostly of weakly bound ones, near 200 K. The 55 free-energy barriers to desorption from metals were 22% off, mostly too high, which passes, but is no better than guessing one value for all (rev-vdW-DF2 was 30% off, mostly too low, and misses). Without Au and Ag r²SCAN+rVV10's error is 32%, which would miss. The 31 on bare oxides and graphite were 18% off, which passes (rev-vdW-DF2 was 29% off, and misses). The 20 prefactors of desorption were 1.5 decades off, mostly too high, which only just passes, but is no better than guessing one value for all. The 16 free-energy barriers to a first reaction on metals were 26% off, mostly too low, which misses (rev-vdW-DF2 was 26% off, mostly too low, and misses). The 14 free-energy barriers to a layer's decomposition on metals were 51% off, mostly too high, which misses, and is no better than guessing one value for all (rev-vdW-DF2 was 50% off, and misses). The worst was four times too high, in a perfect layer that left its fragments no free site, and 3 more layers gave no value. The 10 chances that a precursor reacts at a collision were 4.2 decades off, too high in 8, which misses, and is no better than guessing one value for all (rev-vdW-DF2 was 4.0 decades off, too high in 8, and misses). About half of those references are our estimates from the dose that saturates a face, whereas the calculation is for its best site. The 12 chances that H₂ or CH₄ reacts at a collision with a metal were 1.6 decades off, too high in 12, which passes (rev-vdW-DF2 was 1.0 decades off, too high in 10, and passes). The 43 full layers' densities were 27% off, which misses. On metals the outcome was right for 42 of 43 molecules that react on heating, and 18 of 27 that leave whole, which misses. Another 5 of its slowest cases hadn't ended. No rate was checked for a precursor of Mo, Ru or Hf, on a native oxide, or for any precursor on a layer. The SiO₂ slab isn't in its lowest form. The values here count from the slab as it was prepared, unless they say otherwise.", "definitions": "Energies are electronic ones, in eV, with no zero-point term. A binding energy, a top and a reaction energy count from the surface and the molecule apart, and are negative where they lie lower. A reaction's top is its highest saddle, or what stands in for one, and its products may lie higher still. Its barrier is that top above the whole molecule's bound state, as it's given. No barrier was searched between that state and the gas or a path's start, so the desorption barrier is taken as the binding's size. A reaction's values are those of the site where its path was followed, and its product may lie lower at another. A table of the fastest reaction's rates takes each method's own fastest at each temperature. But on a layer each reaction's way in from the gas was followed too, and gives the top where it's the harder step. A layer's loss counts from the intact layer, with any co-reactant apart. It's that of one of the better-held molecules, so a weaker one may go sooner, and the last ones later. A method that has no value for it is given r²SCAN+rVV10's in the fates. Those and the uptakes are a freshly dosed layer's, before any co-reactant. A star marks what is bound to the surface, and ·H a molecule or ligand that has taken up a hydrogen.", "rates": {"about": "Rates are by transition-state theory, from each named method's energies on r²SCAN+rVV10's structures, with a value for each temperature. The spread is the range of the methods' logarithms. rev-vdW-DF2 and optB88-vdW are close kin, so their agreement shows little. Gases are ideal, with their translation, rigid rotation, symmetry number and spin. Calculated vibrations are r²SCAN+rVV10's harmonic ones, of the whole molecule and of the surface's light atoms that it engages. A small imaginary one counts as real, and any under 50 cm⁻¹ is raised to that. Estimated vibrations come from a rule of ours, which turns a gas's rigid motions into soft vibrations and is fitted to calculated ones, so their prefactors are only typical ones. On 919 calculated states, most of them outside that fit, it misses the free energy's thermal part by 12% on average (about 13-fold in a rate at 280 °C), and by far more with bulky ligands, so it's shifted to match a like calculated state where there is one. For a bulky precursor that is bonded or reacting on an insulator's layer, that shift instead comes from fits of ours to how tightly its structure is held, made on about 4,000 calculated states. With each face left out in turn, they miss those states' thermal part by 5% on average (about threefold in a rate at 250 °C). They're less sure in the most crowded states, and at a top that is no saddle. On a conductor's layer the same fits are used, and are less sure, since they were made on insulators. They're corrected there by half of their mean miss on the clean face, for that precursor or else for others. Every site is taken to cover 0.2 nm², to match the calculated one, to ignore its neighbours and to trap each molecule that strikes it while it's empty. Desorption follows from that by detailed balance. “At once” marks a constant over kT/h, about 10¹³ s⁻¹, where this theory fails and no spread is given. A reaction's rate is how fast an unreacted site is converted for good, if that were its only reaction. A product can fall back until its by-product leaves, or until a further step uses it up, which is assumed to take a second. Only the time that a site spends unreacted is counted, so a rate can exceed that step's. A reaction with no barrier, whose product lies below the bound molecule, is taken straight from the gas, with no wait as that molecule, so its rate is an upper limit. A layer's group that leaves as a molecule counts as lost only once it's in the gas. An H atom that splits off an arriving molecule on a metal is assumed not to return. The rate includes the wait for a molecule, so it can't exceed the collisions, and methods that all reach that limit may still differ on the barrier. Tunnelling, other conformers and a weakly bound molecule's free gliding are left out, so the spread isn't the whole error. These are single steps on an ideal face, and not rates of growth.", "celsius": [150, 250, 350], "pressures_Pa": {"precursor": 10, "inhibitor": 100, "co-reactant": 100}}, "surfaces": {"W(110)": {"is": "bare W(110)", "work_function_eV": {"r²SCAN+rVV10": 4.99}}, "SiO₂": {"is": "amorphous SiO₂ with 4.1 OH per nm²", "note": "This is one patch of 1.5 nm² of one glass, whose sites differ from each other and from other patches'. It has strained small rings, and hollows about 5 Å deep.", "its_form_here": "These are the values of another form of the surface, 0.02 eV below the prepared one in r²SCAN+rVV10, to which it relaxed once a molecule was taken off.", "slab's_band_edges_from_the_vacuum_eV": {"r²SCAN+rVV10": {"highest_filled": -7.92, "lowest_empty": -1.73}, "HSE06-D3(BJ)": {"highest_filled": -8.86, "lowest_empty": -1.55}}}}, "precursor_on_the_clean_surfaces": {"W(110)": {"cell": "1.13 nm², 64 atoms before the gas, 3×3 k-points and 540 eV", "whole_molecule": {"held_by": "1 bond between its O and the face's W, 3 bonds between its Al and the face's W and 1 bond between its C and the face's W", "shortest_distances_Å": {"its O to the face's W": 2.08, "its Al to the face's W": 2.77, "its C to the face's W": 2.5}, "its_most_stretched_bond": "Al–O, by 8%", "bader_charge_of_the_bound_molecule_e": 0.01, "binding_energy_eV": {"r²SCAN+rVV10": -3.0, "rev-vdW-DF2": -2.58, "optB88-vdW": -2.58, "spread": "0.42 eV (14%)"}, "vibrations": "calculated", "desorption": {"log10_prefactor_per_second_at_250_C": 20.0, "log10_rate_constant_per_second": {"r²SCAN+rVV10": [-15.2, -8.4, -3.9], "rev-vdW-DF2": [-10.2, -4.4, -0.5], "optB88-vdW": [-10.2, -4.4, -0.5], "spread": [5.0, 4.0, 3.4]}}}, "fastest_reaction_by_r²SCAN+rVV10_at_250_C": {"equation": "AlMe₂(OiPr) → AlC₄H₁₀O* + CH₃*", "doubts": ["Some of these results are doubtful; see the notes after them."], "sort": "a reaction in which its Al–C bond parts", "lengths_at_its_top_Å": {"Al–C, parting": 2.17}, "bader_charge_of_the_gas's_atoms_at_its_end_e": -0.39, "reaction_energy_eV": {"r²SCAN+rVV10": -3.46, "rev-vdW-DF2": -2.96, "optB88-vdW": -2.83, "spread": "0.63 eV (18%)"}, "vibrations": "calculated and estimated", "notes_on_the_results": {"doubts": ["Its top has no imaginary vibration among the atoms that were moved, so it's very flat, or needs more of the face to move.", "Its reaction energy is that of a lower form of the product, to which no way was calculated."]}}, "other_reactions": [{"equation": "AlMe₂(OiPr) → AlMe(OiPr)* + Me*", "doubts": ["Some of these results are doubtful; see the notes after them."], "r²SCAN+rVV10": {"reaction_energy_eV": -3.46}, "notes_on_the_results": {"doubts": ["Its top has no imaginary vibration among the atoms that were moved, so it's very flat, or needs more of the face to move.", "Its reaction energy is that of a lower form of the product, to which no way was calculated."]}}]}, "SiO₂": {"whole_molecule": {"held_by": "1 bond between its Al and the face's O and 1 hydrogen bond between its O and the face's H", "shortest_distances_Å": {"its Al to the face's O": 1.99, "its O to the face's H": 1.37}, "its_most_stretched_bond": "Al–O, by 5%", "bader_charge_of_the_bound_molecule_e": 0.12, "binding_energy_eV": {"r²SCAN+rVV10": -1.82, "rev-vdW-DF2": -1.62, "optB88-vdW": -1.93, "HSE06-D3(BJ)": -1.81, "ωB97M-V": -1.75, "spread": "0.31 eV (17%)"}, "vibrations": "calculated", "desorption": {"log10_prefactor_per_second_at_250_C": 20.6, "log10_rate_constant_per_second": {"r²SCAN+rVV10": [-0.5, 3.6, 6.3], "rev-vdW-DF2": [2.0, 5.5, 7.9], "optB88-vdW": [-1.8, 2.5, 5.4], "HSE06-D3(BJ)": [-0.4, 3.6, 6.3], "ωB97M-V": [0.4, 4.2, 6.9], "spread": [3.8, 3.0, 2.5]}}}, "fastest_reaction_by_r²SCAN+rVV10_at_250_C": {"equation": "O–H* + AlMe₂(OiPr) → O–AlMe₂* + iPrOH", "doubts": ["Some of these results are doubtful; see the notes after them."], "sort": "exchange of its OiPr with the face's O–H", "reaction_energy_with_the_by_product_in_the_gas_eV": {"r²SCAN+rVV10": -1.16, "rev-vdW-DF2": -0.99, "optB88-vdW": -1.08, "HSE06-D3(BJ)": -1.17, "ωB97M-V": -1.14, "spread": "0.18 eV (16%)"}, "desorption_barrier_of_the_by_product_eV": {"r²SCAN+rVV10": 0.92, "rev-vdW-DF2": 0.85, "optB88-vdW": 0.93, "HSE06-D3(BJ)": 0.87, "ωB97M-V": 0.87, "spread": "0.08 eV (9%)"}, "vibrations": "calculated", "notes_on_the_results": {"doubts": ["No barrier was found on the path to its product, so its rate is an upper limit."]}}, "other_reactions": [{"equation": "O–H* + AlMe₂(OiPr) → O–AlMe(OiPr)* + CH₄", "r²SCAN+rVV10": {"reaction_energy_with_the_by_product_in_the_gas_eV": -3.22}}, {"equation": "AlMe₂(OiPr) → AlC₄H₁₀O* + CH₃*", "r²SCAN+rVV10": {"reaction_energy_eV": -2.13}}]}}, "inhibitor_on_the_clean_surfaces": {"W(110)": {"cell": "1.13 nm², 64 atoms before the gas, 3×3 k-points and 510 eV", "whole_molecule": {"held_by": "2 bonds between its S and the face's W", "shortest_distances_Å": {"its S to the face's W": 2.42}, "bader_charge_of_the_bound_molecule_e": -0.22, "binding_energy_eV": {"r²SCAN+rVV10": -2.16, "rev-vdW-DF2": -1.87, "optB88-vdW": -1.83, "spread": "0.33 eV (15%)"}, "vibrations": "calculated", "desorption": {"log10_prefactor_per_second_at_250_C": 18.3, "log10_rate_constant_per_second": {"r²SCAN+rVV10": [-6.5, -1.8, 1.4], "rev-vdW-DF2": [-3.0, 1.1, 3.8], "optB88-vdW": [-2.5, 1.5, 4.2], "spread": [4.0, 3.3, 2.8]}}}, "fastest_reaction_by_r²SCAN+rVV10_at_250_C": {"equation": "BuSH → SBu* + H*, by S–H scission", "doubts": ["Some of these results are doubtful; see the notes after them."], "sort": "scission of its S–H bond", "bader_charge_of_the_gas's_atoms_at_its_end_e": -1.09, "vibrations": "calculated", "notes_on_the_results": {"doubts": ["No barrier was found on the path to its product, so its rate is an upper limit."]}}, "other_reactions": [{"equation": "BuSH → C₄H₉* + S* + H*, in which further bonds part too", "doubts": ["Some of these results are doubtful; see the notes after them."], "notes_on_the_results": {"doubts": ["Bonds other than its own changed too, and the energies include that.", "A path with a saddle 0.62 eV lower was passed over, for its poorer product or its other stages.", "Its reaction energy is that of a lower form of the product, to which no way was calculated."]}}]}, "SiO₂": {"whole_molecule": {"held_by": "2 hydrogen bonds between its S and the face's H", "shortest_distances_Å": {"its S to the face's H": 2.17}, "bader_charge_of_the_bound_molecule_e": 0.09, "binding_energy_eV": {"r²SCAN+rVV10": -0.94, "rev-vdW-DF2": -0.9, "optB88-vdW": -1.14, "HSE06-D3(BJ)": -1.03, "ωB97M-V": -0.94, "spread": "0.24 eV (26%)"}, "vibrations": "calculated", "desorption": {"log10_prefactor_per_second_at_250_C": 17.4, "log10_rate_constant_per_second": {"r²SCAN+rVV10": [7.6, 9.5, 10.8], "rev-vdW-DF2": [8.1, 9.9, 11.1], "optB88-vdW": [5.2, 7.5, 9.1], "HSE06-D3(BJ)": [6.5, 8.6, 10.0], "ωB97M-V": [7.6, 9.5, 10.8], "spread": [2.9, 2.4, 2.0]}}}, "fastest_reaction_by_r²SCAN+rVV10_at_250_C": {"equation": "OH* + BuSH → SBu* + H₂O", "sort": "condensation of its S–H with the face's O–H group", "lengths_at_its_top_Å": {"S–H, parting": 1.68, "Si–O, parting": 1.74, "H–O, forming": 1.16, "Si–S, forming": 2.47}, "desorption_barrier_of_the_by_product_eV": {"r²SCAN+rVV10": 0.2, "rev-vdW-DF2": 0.06, "optB88-vdW": 0.13, "HSE06-D3(BJ)": 0.06, "ωB97M-V": 0.17, "spread": "0.14 eV (70%)"}, "vibrations": "calculated", "log10_prefactor_per_second_at_250_C": 11.9}, "other_reactions": [{"equation": "BuSH → SBu* + H*, by S–H scission, opening one of the face's Si–O bonds", "notes_on_the_results": {"doubts": ["At 250 °C its product mostly falls back.", "A path with a saddle 0.12 eV lower was passed over, for its poorer product or its other stages."]}}]}}, "inhibitor_layers": {"W(110)": {"form": "a layer of C₄H₉S from BuSH, held by S–W bonds (BuSH → C₄H₉S* + ½ H₂)", "molecules_in_the_cell": 9, "molecules_per_nm2": 6.1, "height_Å": 8.1, "bonds_to_the_face": {"S–W": {"for_each_molecule": 2.9, "mean_Å": 2.48}}, "share_of_the_face_hidden_from_above": 0.99, "widest_opening_from_above_Å": 0.4, "widest_opening_with_one_missing_Å": 3.0, "energy_of_adding_the_first_eV": {"r²SCAN+rVV10": -2.84, "rev-vdW-DF2": -2.58, "optB88-vdW": -2.56, "spread": "0.28 eV (10%)"}, "loss_by_heat": {"equation": "C₄H₉S* → C₄H₉* + S*", "doubts": ["Some of these results are doubtful; see the notes after them."], "vibrations": "calculated and estimated", "notes_on_the_results": {"doubts": ["By r²SCAN+rVV10 at 250 °C its product mostly falls back, so its rate of crossing is an upper limit on its decomposing by this path.", "In C₄H₉S* → C₄H₉* + S* nothing was followed to the gas. Its products were reached by no joined path, and may still lie far above their lowest places. So the molecule may decompose nearly as fast as it crosses that top.", "Its reaction energy is that of a lower form of the product, to which no way was calculated.", "The layer is crowded, in that its weakest molecule gains 0.6 eV less than a lone one in r²SCAN+rVV10. Any one molecule's loss can relieve that, so a fast loss may only thin the layer."]}}, "loss_by_H₂O": {"equation": "C₄H₉S* + H₂O → BuSH + OH*", "doubts": ["Some of these results are doubtful; see the notes after them."], "note": "In r²SCAN+rVV10 its top is crossed far faster than this, and the rate is set by the escape of what leaves.", "vibrations": "calculated", "notes_on_the_results": {"doubts": ["This is of H₂O's binding. The face has rearranged under the bound molecule, in that 1 of its W–S bonds parted. The binding includes that, and no barrier to it was searched for.", "The layer is crowded, in that its weakest molecule gains 0.6 eV less than a lone one in r²SCAN+rVV10. Any one molecule's loss can relieve that, so a fast loss may only thin the layer."]}}}, "SiO₂": {"form": "a layer of C₄H₉S from BuSH, held by S–Si bonds, in place of some of the face's OH (BuSH + OH* → C₄H₉S* + H₂O)", "molecules_in_the_cell": 5, "molecules_per_nm2": 3.4, "height_Å": 3.5, "bonds_to_the_face": {"S–Si": {"for_each_molecule": 1.0, "mean_Å": 2.11}}, "share_of_the_face_hidden_from_above": 0.94, "widest_opening_from_above_Å": 1.6, "widest_opening_with_one_missing_Å": 2.4, "face's_protons_left_in_the_cell": {"O–H": 1}, "energy_of_adding_the_first_eV": {"r²SCAN+rVV10": 0.24, "rev-vdW-DF2": 0.19, "optB88-vdW": 0.06, "HSE06-D3(BJ)": 0.06, "ωB97M-V": 0.2, "spread": "0.18 eV (75%)"}, "notes_on_the_results": {"doubts": ["By r²SCAN+rVV10 this form wouldn't be taken up in 100 s at 100 Pa and then stay for a second, between 100 and 300 °C, so the layer may not form.", "At 200 °C, with the inhibitor at 100 Pa and what it gives off at 0.1 Pa, this layer's free energy is about 1.7 eV a cell above that of the clean face, by r²SCAN+rVV10 and a lone molecule's thermal terms. So it would fill only with more of the inhibitor, or less of that gas."]}}}, "precursor_on_a_full_layer": {"W(110)": {"note": "These take the layer as given, though r²SCAN+rVV10 doesn't show it to stay at 150 or 250 or 350 °C.", "cell": "1.48 nm², with 210 atoms in the slab and its layer, 2×2 k-points and a cutoff of 540 eV", "whole_molecule": {"held_by": "no bond or hydrogen bond, going by distances", "shortest_distances_Å": {"its H to an inhibitor's H": 2.27}, "height_of_its_Al_above_the_undisturbed_layer's_highest_heavy_atom_Å": 3.0, "bader_charge_of_the_bound_molecule_e": 0.0, "binding_energy_eV": {"r²SCAN+rVV10": -0.37, "rev-vdW-DF2": -0.33, "optB88-vdW": -0.51, "spread": "0.18 eV (49%)"}, "vibrations": "estimated", "desorption": {"log10_rate_constant_per_second": {"r²SCAN+rVV10": ["at once", "at once", "at once"], "rev-vdW-DF2": ["at once", "at once", "at once"], "optB88-vdW": [12.8, "at once", "at once"]}}}}, "SiO₂": "It wasn't calculated, since this layer isn't shown to stay at any of these temperatures, by any of the methods."}, "precursor_on_a_layer_with_one_molecule_missing": {"W(110)": {"note": "These take the layer as given, though r²SCAN+rVV10 doesn't show it to stay at 150 or 250 or 350 °C.", "cell": "1.48 nm², with 196 atoms in the slab and its layer, 2×2 k-points and a cutoff of 540 eV", "whole_molecule": {"held_by": "no bond or hydrogen bond, going by distances", "shortest_distances_Å": {"its Al to an inhibitor's H": 2.56}, "height_of_its_Al_above_the_undisturbed_layer's_highest_heavy_atom_Å": 1.8, "bader_charge_of_the_bound_molecule_e": 0.01, "binding_energy_eV": {"r²SCAN+rVV10": -0.58, "rev-vdW-DF2": -0.5, "optB88-vdW": -0.75, "spread": "0.25 eV (43%)"}, "vibrations": "estimated", "desorption": {"log10_rate_constant_per_second": {"r²SCAN+rVV10": [12.0, "at once", "at once"], "rev-vdW-DF2": [12.9, "at once", "at once"], "optB88-vdW": [10.0, 11.4, 12.4], "spread": [2.9, null, null]}}}, "notes_on_the_results": {"doubts": ["The search met a form of the layer that lies 0.20 eV below the one that it was given, and its energies count from that."]}}, "SiO₂": "It wasn't calculated, since this layer isn't shown to stay at any of these temperatures, by any of the methods."}, "comparison": {"about": "These are calculated steps on ideal slabs, and no forecast of whether or where a film grows, even where the methods agree. A rule that we built on such steps called 22 of 50 published cases of selective deposition rightly (44%), where always saying “no selectivity” gets 25. What follows comes from the same states as the rates above. The precursor's uptake is how often an empty site gains it for at least a second. Where the bound molecule stays that long, every collision is assumed to count, less any that a calculated saddle before that state turns back. Otherwise it's the collisions times the chance of its likeliest reaction that leaves its central atom there. It has a range where a product can fall back or carry that atom off, or where the whole molecule, if it ignored its neighbours, would fill most sites but leaves within a second, as the further step that uses that state up takes a second or no time. Where r²SCAN+rVV10 has a by-product leave within that second, its calculated exit is the further step, and gives no range. By our own criterion the inhibitor stays where a lone molecule takes the layer's form within 100 s at 100 Pa, and then can't return to the gas within a second. A form that loses an H to a metal, or an acidic one to a bare metallic nitride's N or a metal's adsorbed O (whose hop to the metal is assumed), stays instead unless it's over 0.2 eV uphill in free energy, with that H adsorbed or gone as H₂ at 0.1 Pa, and always where we lack the H's energy. The layer is then taken to be complete, unless heat removes one of its molecules, or takes one over the top of a scission on a metal (other than a β hydrogen's), within a second, which may only thin it, and the precursor then has no rate. Nor has it where a form that wouldn't last crosses such a top, or loses one of two fragments other than H, sooner than it returns to the gas. Otherwise, where no form stays the surface is taken to be clean, though a few molecules may still break there, and where only another form does, whose layer wasn't calculated, the precursor has no rate. A layer is full by our own cut-off on what a further molecule gains, and a missing molecule's site is as it was before the inhibitor came. Further bonds, cross-links and reactions of a molecule's leftover ligands are left out, and only a few sorts of loss were searched. A form that has given off a by-product is assumed not to return, though on a hydroxylated oxide it might, by taking a neighbouring OH's proton.", "the_inhibitor's_fate": {"W(110)": {"r²SCAN+rVV10": ["thins or decomposes", "thins or decomposes", "thins or decomposes"], "rev-vdW-DF2": ["thins or decomposes", "thins or decomposes", "thins or decomposes"], "optB88-vdW": ["thins or decomposes", "thins or decomposes", "thins or decomposes"]}, "SiO₂": {"r²SCAN+rVV10": ["reacts too slowly to stay", "reacts too slowly to stay", "reacts too slowly to stay"], "rev-vdW-DF2": ["reacts too slowly to stay", "reacts too slowly to stay", "reacts too slowly to stay"], "optB88-vdW": ["reacts too slowly to stay", "reacts too slowly to stay", "reacts too slowly to stay"], "HSE06-D3(BJ)": ["reacts too slowly to stay", "reacts too slowly to stay", "reacts too slowly to stay"], "ωB97M-V": ["reacts too slowly to stay", "reacts too slowly to stay", "reacts too slowly to stay"]}}, "log10_of_the_precursor's_uptake_on_W(110)_over_that_on_SiO₂": {"without the inhibitor": {"r²SCAN+rVV10": [0.0, 0.0, 0.0], "rev-vdW-DF2": [0.0, 0.0, 0.0], "optB88-vdW": [0.0, 0.0, 0.0], "spread": [0.0, 0.0, 0.0]}}, "at_250_C": {"without the inhibitor": "By r²SCAN+rVV10, on W(110) the precursor binds by 3.0 eV and stays, and is assumed to be taken up at every collision, which is an upper limit, as any barrier on its way in is left out. On SiO₂ the precursor is taken up by reacting (O–H* + AlMe₂(OiPr) → O–AlMe₂* + iPrOH), at about 10^4 s⁻¹. On SiO₂ DFT didn't search for a barrier on the way to that path's start, so the rate may be too high. Its calculated uptake is within tenfold on the two by all 3 methods. It's over 1 s⁻¹ on both by all 3 methods."}}, "run_times": {"about": "Measured hours of all the calculations that this pair draws on, most of which other records share. A card is a GPU.", "programs": ["dft", "dft", "PET-MAD-S 1.6.0", "simple-dftd3 1.7"], "r²SCAN+rVV10": {"core_hours": 1985.14}, "rev-vdW-DF2": {"core_hours": 316.02}, "optB88-vdW": {"core_hours": 302.05}, "HSE06-D3(BJ)": {"core_hours": 10.53, "card_hours": 0.12}, "ωB97M-V": {"core_hours": 27.81, "card_hours": 0.2}, "searches, and other runs": {"core_hours": 754.55, "card_hours": 0.26}}}